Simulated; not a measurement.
{"formula": "Be2GeSiAs4", "space_group": "I-4", "property": "point defect", "of": {"defect": "interstitial H"}, "method": {"name": "r²SCAN supercell at one k-point, searched from several starting structures in PBEsol, corrected for its size, and set against HSE06's band edges", "program": "VASP 6.6.1, with our DFT code for the band edges and the permittivity, and pydefect 0.10.1 for the correction", "known_error": "Hydrogen's levels were 0.07 eV from measured ones on average in eight semiconductors; formation energies were 0.5 eV off for Schottky and Frenkel pairs, nearly all in halides, and a like calculation of neutral oxygen vacancies was 0.8 eV off."}, "notes": ["Charges from +1 to −1 were calculated, in a supercell of 48 atoms whose images lie 10.0 Å apart. There, at one mean-value k-point, away from Γ, VASP relaxed ten defect structures with PBEsol, and then, with r²SCAN, the best at each charge that the defect held. A relaxation stops, often at its first step in the second functional, once it is predicted to gain under 4 meV more in the first or 8 meV in the second, and that gain is counted. One that runs out of steps may have up to 50 meV left. The size correction (after Kumagai and Oba) uses a static permittivity of 11.3 to 11.6 by axis.", "H₂ is taken as no richer than at 1000 K and 1 bar, and all else is at 0 K.", "Only its likeliest places were calculated, so a lower one may have been missed. Only the nearest neighbours are listed, so longer bonds may be left out."], "values": {"host_band_gap_eV": 1.26, "stable_charges": [1, -1], "transition_levels": [{"charges": "+1/-1", "above_valence_band_eV": 0.75, "below_conduction_band_eV": 0.51}], "formation_energy_with_fermi_level_at_valence_band_top_eV": {"+1": 1.4, "-1": 2.89}, "formation_energy_with_fermi_level_in_mid_gap_eV": 2.03, "growth_for_these_energies": {"favours_the_defect": "most", "chemical_potentials_from_elements_at_0_K_eV": {"H": -0.71}, "in_equilibrium_with": ["H₂ gas at 1000 K and 1 bar"]}}, "structure": {"cell": {"a": 5.367, "c": 10.745}, "sites": [["Be", "2a", 0, 0, 0], ["Be", "2c", 0, 0.5, 0.25], ["Ge", "2b", 0, 0, 0.5], ["Si", "2d", 0, 0.5, 0.75], ["As", "8g", 0.2274, 0.2441, 0.1273]], "relaxed_in": "r²SCAN", "starting_structure": "a calculated one from the Open Quantum Materials Database"}, "ground_state": {"method": "r²SCAN", "program": "our DFT code", "energy_above_hull_meV_per_atom": 0, "magnetic_order": "none"}, "notes_on_the_results": {"notes": ["Aligned by the mean electrostatic potential, HSE06's valence-band top lies 0.21 eV below r²SCAN's, and its conduction-band bottom 0.17 eV above r²SCAN's, whose gap is 0.87 eV with the supercell's settings. Unless it is said below, a deep level stays put while those edges move, so its depth changes by that edge's shift.", "The level (+1/−1) takes more than one electron at once (negative U), and there the charge 0 lies 0.48 eV higher by a hydrogen-like estimate.", "At a charge of +1, it has 1 As at 1.55 Å and 1 Be at 1.56 Å. At a charge of −1, it has 1 Si at 1.53 Å.", "The remaining notes are on the crystal's structure and ground state.", "At its size, the gap in r²SCAN is typically 20 to 40% too narrow, by our tests, and can be under half the real one."]}, "run_times": {"this_property": ["Our DFT code, r²SCAN single point (8 atoms, 75 k-points): 5 s on 4 vCPUs (AMD EPYC).", "Our DFT code, HSE06 single point with band energies (8 atoms, 5×5×5 k-mesh, bands at 2 k-points): 59 s on 16 vCPUs (AMD EPYC).", "Our DFT code, r²SCAN single point with band energies (8 atoms, 128 k-points, bands at 4 k-points): 10 s on 4 vCPUs (AMD EPYC).", "Our DFT code, r²SCAN DFPT Γ-point phonons, permittivity and Born charges with their ground state (8 atoms, 128 k-points, 432-point k-mesh for the density and further k-points of its own for the field's response): 75 s on 16 vCPUs (AMD EPYC).", "pydefect, finite-size charge corrections, 10 runs: 2 s each on 4 vCPUs (AMD EPYC), summing to 20 s.", "Its runs, timed or not, include those on the perfect crystal, and any on an element, but not those behind its hull of competing phases."]}}